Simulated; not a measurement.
{"formula": "BaCa2Mg", "space_group": "I4/mmm", "property": "Bader charges", "method": {"name": "r²SCAN, with Bader's analysis of the density", "program": "our DFT code", "known_error": "In our tests on over 100 crystals, our DFT code's and VASP's mean charges of an element differed by 0.01 e in the median, and by about 0.3 e at most, in perchlorates, where our DFT code's match a calculation with all the electrons."}, "notes": ["Sites are numbered by element in the order of the structure's list, and are given only where an element's atoms differ by 0.05 e or more.", "A Bader charge is not an oxidation state: in a salt it's usually smaller, and in an alloy it also counts how the atoms share the space.", "Our own script averages the atoms' charges, and gives any maximum of the density on a bond between two like atoms of a non-metal or metalloid to those atoms.", "Electrons between the atoms, as in an electride, count as an atom's unless the density has a maximum there."], "caution": "The crystal's structure or ground state is in some doubt; see the notes after the results.", "values": {"mean_charges_e": {"Ba": 0.76, "Ca": 0.3, "Mg": -1.36}, "charges_of_unlike_sites_e": {"Ca1": -0.26, "Ca2": 0.86}, "mean_basin_volumes_Å3": {"Ba": 38.0, "Ca": 40.7, "Mg": 50.8}}, "structure": {"cell": {"a": 5.821, "c": 20.084}, "sites": [["Ba", "4e", 0, 0, 0.1445], ["Ca", "4c", 0, 0.5, 0], ["Ca", "4e", 0, 0, 0.3518], ["Mg", "4d", 0, 0.5, 0.25]], "relaxed_in": "r²SCAN", "starting_structure": "a calculated one from the Alexandria database"}, "ground_state": {"method": "r²SCAN", "program": "our DFT code", "energy_above_hull_meV_per_atom": 41, "magnetic_order": "none"}, "notes_on_the_results": {"notes": ["The remaining notes are on the crystal's structure and ground state.", "Another structure of this formula, one from Alexandria in space group P4mm, lies 10 meV per atom below the crystal."]}, "run_times": {"this_property": ["Our DFT code, r²SCAN single point with Bader charges (8 atoms, 288 k-points): 27 s on 4 vCPUs (Intel Xeon)."]}}